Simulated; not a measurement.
{"formula": "Zr5Nb2", "space_group": "I4/mmm", "property": "plasma frequency and Fermi velocity", "method": {"name": "r²SCAN", "program": "The DFT code and BoltzTraP2 26.3.1", "known_error": "In our tests on 28 metals, its plasma frequencies missed the measured ones by 13% in the median and were mostly too high, most of all in the magnets Fe and FeSn, at 1.7 and 2.6 times the measured."}, "notes": ["BoltzTraP2 interpolated the bands from 858 irreducible k-points. The sums over the Fermi surface are at 300 K, without spin–orbit coupling. The plasma frequency is Drude's, unscreened. All electrons are taken to have one mean free path λ, which isn't calculated. Correlations that make electrons heavier are left out."], "structure": {"cell": {"a": 3.332, "c": 27.463}, "sites": [["Zr", "2a", 0, 0, 0], ["Zr", "4e", 0, 0, 0.1557], ["Zr", "4e", 0, 0, 0.4223], ["Nb", "4e", 0, 0, 0.2767]], "relaxed_in": "r²SCAN", "starting_structure": "a calculated one from the Alexandria database"}, "values": {"plasma_frequency_eV": 5.13, "rms_fermi_velocity_1e5_m_per_s": 3.89, "resistivity_times_mean_free_path_1e-16_ohm_m2": 7.75, "lowest_plasma_frequency_eV": 3.52, "highest_plasma_frequency_eV": 5.77, "resistivity_times_mean_free_path_along_best_axis_1e-16_ohm_m2": 6.06, "resistivity_times_mean_free_path_along_worst_axis_1e-16_ohm_m2": 17.6}, "ground_state": {"method": "r²SCAN", "program": "dft", "energy_above_hull_meV_per_atom": 69, "magnetic_order": "none"}, "notes_on_the_results": {"notes": ["The plasma frequency is 5.77 eV in the ab plane and 3.52 along c, with a root mean square of 5.13. On their own k-mesh, these sums have 1.45 states per eV and atom at the Fermi level.", "The resistivity times λ is 6.06 × 10⁻¹⁶ Ω m² in the ab plane and 17.6 along c, with a harmonic mean of 7.75."]}, "run_times": {"this_property": ["r²SCAN single point with band energies, 2 runs (7 atoms, 288 k-points): 16 s (bands at 63 k-points) and 21 s (bands at 132 k-points) on 4 vCPUs (AMD EPYC).", "r²SCAN single point with band energies, 5 runs (7 atoms, 288 k-points): from 12 s (bands at 320 k-points) to 17 s (bands at 858 k-points) on 16 vCPUs (AMD EPYC), summing to 73 s.", "BoltzTraP2, band interpolation and Boltzmann transport, 4 runs (7 atoms, 11 bands): from 5 s (63 irreducible k-points) to 9 s (858 irreducible k-points) on 4 vCPUs (AMD EPYC), summing to 26 s.", "Together these used 24 vCPU-minutes."]}}